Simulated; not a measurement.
{"formula": "BaW2TeO9", "space_group": "P2_1", "property": "band gap", "method": {"name": "HSE06, without phonons or spin–orbit coupling, but for the values that name the coupling", "program": "dft"}, "notes": ["HSE06's band edges were sought on its k-mesh, at points where the ground state's bands lie at or near their edges, and where its own levels pointed to a narrower gap. So a place that symmetry doesn't fix is usually taken from those bands, and is only rough.", "The change that spin–orbit coupling makes to the gap is from HSE06 made self-consistent with it.", "Coordinates of k are in the reciprocal axes of the conventional cell.", "The remaining notes are on the crystal's structure and ground state.", "A real form can lie above another if it is made at high pressure or temperature. DFT can also misrank two forms, as r²SCAN puts rutile above anatase, and hcp Co above bcc."], "caution": "The crystal's structure or ground state is in some doubt; see the notes after the results.", "values": {"band_gap_eV": 4.63, "gap_type": "indirect", "valence_top_at": "near k = (0.31, 0, 0)", "conduction_bottom_at": "zone-boundary point k = (0.5, 0.5, −0.5)", "least_direct_gap_eV": 4.77, "least_direct_gap_at": "zone-boundary point k = (0.5, 0.5, −0.5)", "band_gap_with_spin_orbit_eV": 4.55, "least_direct_gap_with_spin_orbit_eV": 4.68}, "structure": {"cell": {"a": 5.518, "b": 7.471, "c": 8.914, "beta": 90.38}, "sites": [["Ba", "2a", 0.2339, 0, 0.4372], ["W", "2a", 0.2797, 0.5201, 0.2638], ["W", "2a", 0.2777, 0.6985, 0.8243], ["Te", "2a", 0.1231, 0.2588, 0.9134], ["O", "2a", 0.0117, 0.144, 0.7037], ["O", "2a", 0.0399, 0.4813, 0.8289], ["O", "2a", 0.0494, 0.3413, 0.1254], ["O", "2a", 0.2074, 0.6779, 0.0564], ["O", "2a", 0.2123, 0.7195, 0.6314], ["O", "2a", 0.2692, 0.3719, 0.416], ["O", "2a", 0.4668, 0.9047, 0.8562], ["O", "2a", 0.4826, 0.0463, 0.1712], ["O", "2a", 0.478, 0.6844, 0.3334]], "relaxed_in": "r²SCAN", "starting_structure": "a measured one from the Crystallography Open Database"}, "ground_state": {"method": "r²SCAN", "program": "dft", "energy_above_hull_meV_per_atom": 8, "band_gap_eV": 3.68, "band_gap_with_spin_orbit_eV": 3.6, "magnetic_order": "none"}, "notes_on_the_results": {"notes": ["The remaining notes are on the crystal's structure and ground state.", "The crystal lies 8 meV per atom above another structure of this formula, in space group Pnma."], "on_the_method": {"known_error": "In our tests on 35 oxides of early transition metals to which it gave over 4 eV, HSE06's gap was always wider than the measured one, mostly an edge of absorption, by 1.0 eV on average."}}, "run_times": {"this_property": ["HSE06 single point with band energies, 2 runs (26 atoms): 32 s (12 k-points, bands at 3 k-points) and 48 s (16 k-points, bands at 5 k-points) on 16 vCPUs (AMD EPYC).", "HSE06+SOC single point with band energies (26 atoms, 12 k-points, bands at 3 k-points): 2.6 min on 32 vCPUs (AMD EPYC).", "Together these used 1.8 vCPU-hours."]}}